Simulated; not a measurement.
{"formula": "C17H11Cl3N2O3", "space_group": "P-1", "property": "relaxed structure and formation energy", "method": {"name": "r²SCAN+rVV10", "program": "dft", "known_error": "On molecular and organic crystals with hydrogen in our tests, none with a Hubbard U, it put 14 formation energies 0.1 eV per atom below their measured enthalpies, and made volumes 5% too small, on average. Its competing phases and elements may have used any of our builds. Put on one zero, their energies agreed within 0.13 meV per atom in nine of ten, but about one magnetic run in fifty ended in another state."}, "notes": ["The hull is built from a list of measured and predicted phases of these elements, in the same method. Most of those were relaxed by a learned potential and then loosely by DFT, which in a few left the potential's cell as it was.", "The formation energy leaves out zero-point energy, which matters with so much hydrogen.", "The cohesive energy is relative to free atoms, and not to free molecules.", "An organic compound can lie far above the hull and still keep, since its bonds change only over high barriers.", "The groups are judged by their atoms' distances, and leave out bonds to metals.", "A label such as C1 counts that element's sites, in the structure's order.", "The formation energy is relative to graphite, H₂ molecules, O₂ molecules, N₂ molecules and Cl₂ molecules.", "Our list of phases has no other structure of this formula, so none was compared.", "In a crystal of molecules, the gap in r²SCAN+rVV10 was typically 35 to 45% narrower than by G₀W₀ in our tests."], "structure": {"cell": {"a": 6.564, "b": 8.502, "c": 14.375, "alpha": 89.49, "beta": 94.26, "gamma": 100.55}, "sites": [["C", "2i", 0.0186, 0.0699, 0.3186], ["C", "2i", 0.0325, 0.5749, 0.8455], ["C", "2i", 0.0356, 0.5075, 0.2383], ["C", "2i", 0.0373, 0.3341, 0.6232], ["C", "2i", 0.0587, 0.769, 0.557], ["C", "2i", 0.0873, 0.3255, 0.1188], ["C", "2i", 0.0907, 0.3879, 0.7232], ["C", "2i", 0.1109, 0.8392, 0.6453], ["C", "2i", 0.1236, 0.2076, 0.4952], ["C", "2i", 0.197, 0.6786, 0.5162], ["C", "2i", 0.2034, 0.0504, 0.369], ["C", "2i", 0.2246, 0.4914, 0.2854], ["C", "2i", 0.2556, 0.1177, 0.4564], ["C", "2i", 0.2755, 0.3087, 0.1663], ["C", "2i", 0.3095, 0.591, 0.37], ["C", "2i", 0.3448, 0.3918, 0.2487], ["C", "2i", 0.4443, 0.8174, 0.1281], ["H", "2i", 0.0231, 0.9873, 0.7488], ["H", "2i", 0.0359, 0.2611, 0.054], ["H", "2i", 0.179, 0.5586, 0.8806], ["H", "2i", 0.2543, 0.8227, 0.6833], ["H", "2i", 0.304, 0.9787, 0.3398], ["H", "2i", 0.368, 0.2291, 0.1388], ["H", "2i", 0.3958, 0.102, 0.4971], ["H", "2i", 0.3974, 0.5243, 0.4183], ["H", "2i", 0.4173, 0.267, 0.6359], ["H", "2i", 0.4694, 0.7632, 0.1958], ["H", "2i", 0.4903, 0.3783, 0.286], ["O", "2i", 0.2374, 0.3451, 0.7666], ["O", "2i", 0.3522, 0.6424, 0.5569], ["O", "2i", 0.4342, 0.7349, 0.3436], ["N", "2i", 0.1428, 0.6363, 0.4219], ["N", "2i", 0.1709, 0.2658, 0.5845], ["Cl", "2i", 0.1935, 0.8695, 0.1214], ["Cl", "2i", 0.3609, 0.0087, 0.8795], ["Cl", "2i", 0.4617, 0.6783, 0.0399]], "relaxed_in": "r²SCAN+rVV10", "before_relaxation": {"source": "a measured one from the Crystallography Open Database", "space_group": "P-1", "cell": {"a": 6.651, "b": 8.627, "c": 14.539, "alpha": 90.12, "beta": 94.52, "gamma": 99.59}, "sites": [["C", "2i", 0.0183, 0.0722, 0.3198], ["C", "2i", 0.0312, 0.5751, 0.8438], ["C", "2i", 0.0355, 0.5062, 0.239], ["C", "2i", 0.0378, 0.3344, 0.6229], ["C", "2i", 0.058, 0.7684, 0.5562], ["C", "2i", 0.0874, 0.3263, 0.1205], ["C", "2i", 0.091, 0.3895, 0.7219], ["C", "2i", 0.1089, 0.8374, 0.6439], ["C", "2i", 0.1214, 0.2079, 0.4953], ["C", "2i", 0.1965, 0.6784, 0.515], ["C", "2i", 0.2003, 0.0515, 0.37], ["C", "2i", 0.2222, 0.4903, 0.2858], ["C", "2i", 0.2519, 0.1179, 0.4565], ["C", "2i", 0.274, 0.3093, 0.1674], ["C", "2i", 0.306, 0.5889, 0.3697], ["C", "2i", 0.3409, 0.3906, 0.249], ["C", "2i", 0.4419, 0.8143, 0.1283], ["H", "2i", 0.0174, 0.9763, 0.7392], ["H", "2i", 0.0426, 0.2703, 0.0643], ["H", "2i", 0.1578, 0.5626, 0.8754], ["H", "2i", 0.2311, 0.8218, 0.6783], ["H", "2i", 0.289, 0.991, 0.3439], ["H", "2i", 0.3555, 0.2411, 0.143], ["H", "2i", 0.3755, 0.1029, 0.4899], ["H", "2i", 0.3919, 0.529, 0.4111], ["H", "2i", 0.461, 0.277, 0.6405], ["H", "2i", 0.4644, 0.7632, 0.1891], ["H", "2i", 0.4683, 0.3786, 0.2801], ["O", "2i", 0.237, 0.3481, 0.7647], ["O", "2i", 0.3508, 0.6433, 0.5553], ["O", "2i", 0.4268, 0.7297, 0.3435], ["N", "2i", 0.1424, 0.6357, 0.4217], ["N", "2i", 0.1702, 0.2665, 0.5847], ["Cl", "2i", 0.1952, 0.8667, 0.12], ["Cl", "2i", 0.3706, 0.0163, 0.8774], ["Cl", "2i", 0.4612, 0.68, 0.0396]]}}, "values": {"formation_energy_eV_per_atom": -0.186, "energy_above_hull_meV_per_atom": 299, "cohesive_energy_eV_per_atom": 5.15, "band_gap_eV": 2.12, "gap_is_direct": false, "least_direct_gap_eV": 2.16, "density_g_per_cm3": 1.68, "volume_Å3_per_atom": 10.92, "magnetic_order": "none", "covalent_groups_of_non_metals_per_formula_unit": {"C16H10N2O3": 1, "CHCl3": 1}, "dimensions_of_bonding": 0, "is_polar": false, "nearest_neighbours_Å": {"H–O": 1.0, "C–H": 1.08, "C–O": 1.22, "C–N": 1.3, "C–C": 1.38, "C–Cl": 1.77}, "neighbours": {"C1, C2, C6, C8, C11, C13, C14 and C16": "1 H at 1.08 Å and 2 C at 1.38 to 1.40 Å (C–C–C 120 to 121°)", "C3, C5 and C12": "3 C at 1.39 to 1.50 Å", "C4": "2 N at 1.30 and 1.37 Å (124° apart) and 1 C at 1.51 Å", "C7": "1 O at 1.22 Å and 2 C at 1.46 and 1.51 Å", "C9": "1 N at 1.37 Å and 2 C at 1.40 and 1.41 Å", "C10": "1 O at 1.22 Å, 1 N at 1.41 Å and 1 C at 1.45 Å", "C15": "1 H at 1.09 Å, 1 O at 1.41 Å, 1 N at 1.48 Å and 1 C at 1.50 Å", "C17": "1 H at 1.09 Å and 3 Cl (1 at 1.77 and 2 at 1.78 Å)", "H1, H2, H3, H4, H5, H6, H7, H8, H10 and H11": "1 C at 1.08 to 1.09 Å", "H9": "1 O at 1.00 Å, facing 1 N at 1.73 Å (O–H···N 172°)", "O1 and O2": "1 C at 1.22 Å", "O3": "1 H at 1.00 Å and 1 C at 1.41 Å", "N1": "3 C (1 at 1.37, 1 at 1.41 and 1 at 1.48 Å)", "N2": "2 C at 1.30 and 1.37 Å (119° apart)", "Cl1, Cl2 and Cl3": "1 C at 1.77 to 1.78 Å"}, "lowest_mixture_of_other_formulas": [{"formula": "C", "share_of_atoms": 0.444}, {"formula": "NH4Cl", "space_group": "P-43m", "share_of_atoms": 0.333, "formation_energy_eV_per_atom": -0.706, "structure_is_from": "the Materials Project"}, {"formula": "(H3O)Cl", "space_group": "R3m", "share_of_atoms": 0.139, "formation_energy_eV_per_atom": -0.969, "structure_is_from": "the Materials Project"}, {"formula": "CO2", "space_group": "Pa-3", "share_of_atoms": 0.083, "formation_energy_eV_per_atom": -1.384, "structure_is_from": "the Materials Project"}], "energy_above_that_mixture_meV_per_atom": 299}, "measured": ["Measured at 120 K: a = 6.651 Å, b = 8.627 Å, c = 14.539 Å, α = 90.12°, β = 94.52° and γ = 99.59° (Bowman et al., Organic & biomolecular chemistry, 2007; COD 7151047). The relaxed volume is 4.1% smaller. In the measured cell, the relaxed fractional coordinates put every atom but H within 0.10 Å of its measured place, and every H within 0.30 Å. A measured place of H is often rough, above all where it was found with X-rays, which hardly see H and put it too near the atom that it is bonded to."], "notes_on_the_results": {"notes": ["DFT reaches this structure both by itself and after a learned potential has taken the relaxation's first steps. No distortion of lower symmetry was looked for, except any that an order of spins or orbitals brings, so the crystal may be unstable against one.", "The strongest bonds, judged by their lengths, form separate C₁₆H₁₀O₃N₂ and CHCl₃ groups, and the shortest contact between those is H–N at 1.73 Å. That joins two of one kind of part, and not parts of different kinds. Between atoms other than H it is O–N at 2.72 Å.", "No moments survive from a start with parallel spins.", "The band gap is indirect, from the zone-boundary point k = (0.5, 0, −0.5) to the zone-boundary point k = (−0.5, 0.5, 0.5). The least direct gap lies at the zone-boundary point k = (0.5, 0, −0.5). Here k is in the reciprocal axes of the conventional cell."]}, "run_times": {"relaxation_and_ground_state": ["The learned potential PET-MAD, first guess at the structure, which DFT may not use (72 atoms): 35 s on 4 vCPUs (AMD EPYC).", "r²SCAN+rVV10 single point, 2 runs (72 atoms, 12 k-points, spin-polarised): 8 to 22 s each on 16 vCPUs.", "r²SCAN+rVV10 relaxation, 4 runs (72 atoms): from 7 s (12 k-points, 2 steps) to 61 s (12 k-points, 15 steps) on 16 vCPUs, summing to 2.2 min.", "r²SCAN+rVV10 single point with band energies, 2 runs (72 atoms, 12 k-points): 11 s (bands at 29 k-points) and 20 s (bands at 64 k-points) on 16 vCPUs (AMD EPYC).", "Together these used 54 vCPU-minutes."]}}